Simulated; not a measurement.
{"formula": "TlCu2ZrCl8", "space_group": "P-1", "property": "band gap", "method": {"name": "HSE06, without phonons or spin–orbit coupling, but for the values that name the coupling", "program": "dft", "known_error": "In our tests on 44 magnetic insulators of 3d metals, HSE06 missed the measured gap, mostly an edge of absorption, by 0.7 eV on average, and was usually too wide."}, "notes": ["Whether the gap is direct is judged in the zone of the magnetic cell, which is twice as large as the crystal's primitive cell and folds its bands.", "That is with the moments along c, and is only an estimate, since a magnet's band edges may be other states in the two methods.", "The remaining notes are on the crystal's structure and ground state.", "r²SCAN binds monovalent Cu in halides too weakly against divalent Cu and the metal, by 0.3 to 0.5 eV for each Cu atom in our tests against measurement. So it makes the real CuCl, CuBr and CuI unstable, and halides with less Cu too stable.", "r²SCAN+rVV10 can choose the wrong magnetic order, or give one to a crystal that really has none."], "structure": {"cell": {"a": 6.075, "b": 6.469, "c": 8.334, "alpha": 73.28, "beta": 79.83, "gamma": 83.29}, "sites": [["Tl", "1a", 0, 0, 0], ["Cu", "2i", 0.4779, 0.5268, 0.8184], ["Zr", "1g", 0, 0.5, 0.5], ["Cl", "2i", 0.0893, 0.5205, 0.7783], ["Cl", "2i", 0.1565, 0.8452, 0.3565], ["Cl", "2i", 0.3704, 0.2994, 0.446], ["Cl", "2i", 0.5098, 0.7669, 0.9656]], "relaxed_in": "r²SCAN+rVV10", "starting_structure": "a calculated one from the Alexandria database"}, "values": {"band_gap_eV": 0.96, "gap_type": "indirect", "least_direct_gap_eV": 1.04, "band_gap_with_spin_orbit_eV": 0.96, "sizes_of_the_largest_moments_within_atomic_spheres_μB": {"Cu": 0.35}}, "ground_state": {"method": "r²SCAN+rVV10", "program": "dft", "energy_above_hull_meV_per_atom": 37, "band_gap_eV": 0.37, "band_gap_with_spin_orbit_eV": 0.37, "magnetic_order": "antiferromagnetic"}, "notes_on_the_results": {"notes": ["Spin–orbit coupling doesn't change the gap in r²SCAN+rVV10 on this structure, and so is taken not to change HSE06's.", "The coupling changes the ground state's gap by at most a third, and on average narrows its direct gaps by under a third of the least one, so the bands are taken not to be inverted by it."]}, "run_times": {"this_property": ["HSE06 single point with band energies, 2 runs (24 atoms, 18 k-points, bands at 6 k-points, spin-polarised): 85 to 95 s each on 32 vCPUs (Intel Xeon).", "PBEsol+U single point, 2 runs (24 atoms, 6 k-points, spin-polarised): 22 to 26 s each on 4 vCPUs (Intel Xeon).", "PBEsol+U search for the lowest filling of the orbitals (24 atoms, 6 k-points, spin-polarised, light settings): 26 s on 4 vCPUs (Intel Xeon).", "Together these used 1.7 vCPU-hours."]}}